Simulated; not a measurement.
{"material": "amorphous B₂Sr₂O₅ on InAs", "family": "amorphous insulators on silicon, germanium and other cubic channels", "design": {"channel": "InAs", "host": "B", "guest": "Sr", "share": 0.5, "nitrogen": 0}, "what": "one periodic stack of amorphous B₂Sr₂O₅ and InAs(001), with two interfaces", "formula": "In48Sr38As40B38O107", "method": "A stack is periodic, with two abrupt interfaces on InAs(001), and has no native oxide, interlayer, hydrogen or fixed charge. Both of the channel's faces end in In. The insulator has just enough extra anions to take the electrons of the faces' cut bonds. The insulator was melted and quenched between the faces by the learned potential PET-MAD, with every mass set to 25 u, under restraints that keep the channel whole, its back bonds free of anions, the anions apart and the film unpolarised. Then r²SCAN relaxed it for up to about eight steps at one k-point, with the channel's inner planes held, and lined up the two sides by the potentials at their atoms. The insulator's edges are medians over 6 cells of the glass alone, which PET-MAD quenched and r²SCAN relaxed. They are from PBE0 with 1/ε∞ of exact exchange, in one snapshot of PET-MAD's zero-point and 300 K vibrations. The channel's edges are HSE06's at r²SCAN's lattice, with the valence edge raised as spin–orbit coupling raises r²SCAN's. The code is our DFT code, but for the channel's lattice and spin–orbit shift and the glass's ε∞, which are VASP's.", "check_against_measurements": {"summary": "This method failed its check, against internal photoemission from one group on 12 channels and photoemission from seven groups on silicon. Between channels, a change in the insulator's conduction edge over the channel's valence edge was 0.68 eV off (root mean square), where 0.5 was allowed and predicting no change gives 0.70. A change of insulator was 0.69 eV off for electrons, against 0.64, and 0.87 for holes, against 0.92. Without silica, both were about twice as far off as predicting no change. Against internal photoemission, the conduction edges of insulators other than silica lay 0.5 eV too low on silicon, on average, and 0.5 eV too high on germanium. Barriers for holes were 0.7 eV too high on average, and Al₂O₃'s and HfO₂'s on silicon 0.9 to 2.3 eV too high. Nine of the alloy channels weren't compared, SiGe among them. The channel's gap, which the barrier for electrons subtracts, is unchecked, as are the density, the permittivity and the bonds.", "properties": {}}, "caveats": ["The potential feels no long-range field, and it sets where the ions near the interface end up, and so the interface's dipole. Melting eight pairs again in r²SCAN moved their mean barriers by up to 0.7 eV, and the standard errors leave that out.", "A stack has a gap if r²SCAN gives it over 0.3 eV at its one k-point. The others are averaged in, and the mean is unsound if they are the majority.", "By our own rule, a cell is partly crystallised if its cations' strongest Bragg peak is over half a perfect crystal's. Glassy ones have 0.15 to 0.4 of it, and some lie between.", "The hybrid's gaps of these glasses can miss those of real films by about 2 eV either way. Silica's is 9.9 eV against a measured 8.9 (Afanas'ev and Stesmans, 2000)."], "this_stack": {"electron_barrier_ev": 3.79, "hole_barrier_ev": 2.705, "r2scan_gap_at_one_k_point_ev": 1.279}, "mean_of_all_stacks": {"electron_barrier_ev": 3.732, "hole_barrier_ev": 2.763, "percent_with_a_gap": 100.0}, "partly_crystallised": false, "strongest_bragg_peak_of_the_cations": 0.106, "mean_atom_of_the_channel_faces": {"bonds_to_insulator_anions": 2.188, "bonds_to_insulator_cations": 0.125, "bonds_along_the_face": 0.0, "share_with_under_four_bonds": 0.0}, "largest_force_left_ev_angstrom": 0.269, "quench_ps": 14.4, "structure_from_learned_potential": {"lattice_angstrom": [[12.219, 0.0, 0.0], [0.0, 12.219, 0.0], [0.0, 0.0, 35.496]], "sites_fractional": [["In", 0.0187, 0.0158, 0.4357], ["In", 0.2344, 0.2185, 0.4255], ["In", 0.0146, 0.5271, 0.4369], ["In", 0.2229, 0.745, 0.4299], ["In", 0.5235, 0.002, 0.4362], ["In", 0.7296, 0.2315, 0.4264], ["In", 0.4962, 0.4986, 0.4307], ["In", 0.716, 0.7161, 0.4333], ["As", 0.1219, 0.3778, 0.3918], ["As", 0.3806, 0.1059, 0.3885], ["As", 0.1141, 0.8797, 0.3868], ["As", 0.3666, 0.6267, 0.3903], ["As", 0.6142, 0.3705, 0.3862], ["As", 0.8802, 0.1242, 0.3896], ["As", 0.6269, 0.8679, 0.3889], ["As", 0.8694, 0.6186, 0.39], ["In", 0.0002, 0.2535, 0.3454], ["In", 0.247, 0.9938, 0.3438], ["In", 0.9919, 0.7461, 0.3452], ["In", 0.2471, 0.4975, 0.3455], ["In", 0.4928, 0.2427, 0.3438], ["In", 0.7521, 0.998, 0.3455], ["In", 0.4968, 0.7484, 0.3452], ["In", 0.7482, 0.4963, 0.3447], ["As", 0.125, 0.125, 0.3012], ["As", 0.375, 0.375, 0.3012], ["As", 0.125, 0.625, 0.3012], ["As", 0.375, 0.875, 0.3012], ["As", 0.625, 0.125, 0.3012], ["As", 0.875, 0.375, 0.3012], ["As", 0.625, 0.625, 0.3012], ["As", 0.875, 0.875, 0.3012], ["In", 0.0, 0.0, 0.2582], ["In", 0.25, 0.25, 0.2582], ["In", 0.0, 0.5, 0.2582], ["In", 0.25, 0.75, 0.2582], ["In", 0.5, 0.0, 0.2582], ["In", 0.75, 0.25, 0.2582], ["In", 0.5, 0.5, 0.2582], ["In", 0.75, 0.75, 0.2582], ["As", 0.125, 0.375, 0.2151], ["As", 0.375, 0.125, 0.2151], ["As", 0.125, 0.875, 0.2151], ["As", 0.375, 0.625, 0.2151], ["As", 0.625, 0.375, 0.2151], ["As", 0.875, 0.125, 0.2151], ["As", 0.625, 0.875, 0.2151], ["As", 0.875, 0.625, 0.2151], ["In", 0.0, 0.25, 0.1721], ["In", 0.25, 0.0, 0.1721], ["In", 0.0, 0.75, 0.1721], ["In", 0.25, 0.5, 0.1721], ["In", 0.5, 0.25, 0.1721], ["In", 0.75, 0.0, 0.1721], ["In", 0.5, 0.75, 0.1721], ["In", 0.75, 0.5, 0.1721], ["As", 0.125, 0.125, 0.1291], ["As", 0.375, 0.375, 0.1291], ["As", 0.125, 0.625, 0.1291], ["As", 0.375, 0.875, 0.1291], ["As", 0.625, 0.125, 0.1291], ["As", 0.875, 0.375, 0.1291], ["As", 0.625, 0.625, 0.1291], ["As", 0.875, 0.875, 0.1291], ["In", 0.9998, 0.001, 0.0867], ["In", 0.2533, 0.2504, 0.0854], ["In", 0.0055, 0.4975, 0.0844], ["In", 0.2566, 0.7443, 0.0842], ["In", 0.502, 0.9979, 0.0873], ["In", 0.7541, 0.251, 0.0842], ["In", 0.5159, 0.4841, 0.0873], ["In", 0.7535, 0.7456, 0.0863], ["As", 0.1459, 0.3869, 0.0377], ["As", 0.3685, 0.1128, 0.0448], ["As", 0.1164, 0.8702, 0.0435], ["As", 0.4025, 0.6167, 0.0465], ["As", 0.6251, 0.3659, 0.0373], ["As", 0.8996, 0.1406, 0.0419], ["As", 0.641, 0.8851, 0.046], ["As", 0.8783, 0.6225, 0.0402], ["In", 0.0492, 0.2401, 0.9958], ["In", 0.249, 0.9788, 0.9992], ["In", 0.978, 0.7703, 0.9978], ["In", 0.2808, 0.5175, 0.9973], ["In", 0.5076, 0.2081, 0.0001], ["In", 0.757, 0.0273, 0.0041], ["In", 0.5105, 0.7637, 0.0068], ["In", 0.7616, 0.4931, 0.9974], ["O", 0.4109, 0.6572, 0.7293], ["O", 0.7029, 0.0419, 0.5559], ["O", 0.449, 0.026, 0.6523], ["O", 0.8516, 0.2249, 0.5144], ["O", 0.8857, 0.9178, 0.8069], ["O", 0.393, 0.4194, 0.8845], ["O", 0.0891, 0.3648, 0.5687], ["O", 0.4555, 0.1823, 0.7882], ["B", 0.5854, 0.2123, 0.6585], ["O", 0.5398, 0.7808, 0.8264], ["O", 0.836, 0.8988, 0.5602], ["O", 0.3777, 0.404, 0.581], ["O", 0.1, 0.0498, 0.7444], ["B", 0.9959, 0.8136, 0.9133], ["B", 0.1392, 0.5532, 0.7578], ["O", 0.9493, 0.9183, 0.9197], ["Sr", 0.1917, 0.0406, 0.8061], ["O", 0.273, 0.8475, 0.4739], ["O", 0.0159, 0.0432, 0.8353], ["O", 0.1077, 0.6547, 0.4602], ["O", 0.8262, 0.0525, 0.8517], ["O", 0.5766, 0.0514, 0.8115], ["O", 0.62, 0.5777, 0.5519], ["B", 0.1404, 0.8427, 0.7531], ["Sr", 0.9181, 0.9607, 0.7393], ["O", 0.7635, 0.585, 0.8958], ["O", 0.1665, 0.1322, 0.9699], ["O", 0.3932, 0.9951, 0.7911], ["O", 0.2064, 0.8978, 0.7244], ["B", 0.4116, 0.2162, 0.9166], ["O", 0.0889, 0.9896, 0.6426], ["B", 0.146, 0.2683, 0.5697], ["Sr", 0.9733, 0.7633, 0.5031], ["O", 0.6296, 0.5581, 0.6188], ["Sr", 0.5, 0.6933, 0.5116], ["B", 0.4352, 0.3466, 0.6778], ["Sr", 0.1157, 0.7836, 0.6714], ["Sr", 0.3792, 0.7817, 0.7862], ["B", 0.4614, 0.9183, 0.6622], ["Sr", 0.673, 0.1462, 0.7577], ["O", 0.9184, 0.0693, 0.6236], ["O", 0.0413, 0.7921, 0.8798], ["B", 0.8863, 0.2442, 0.7455], ["B", 0.0753, 0.5094, 0.6895], ["O", 0.0495, 0.7873, 0.6058], ["O", 0.9953, 0.6417, 0.5646], ["O", 0.5241, 0.6273, 0.8675], ["B", 0.3593, 0.2517, 0.788], ["O", 0.0128, 0.5957, 0.6779], ["B", 0.0725, 0.6903, 0.588], ["O", 0.4504, 0.1696, 0.885], ["O", 0.2217, 0.4002, 0.4886], ["Sr", 0.7602, 0.9609, 0.4952], ["Sr", 0.1752, 0.6728, 0.9106], ["B", 0.3048, 0.6351, 0.7191], ["O", 0.8113, 0.5961, 0.6378], ["Sr", 0.9086, 0.4391, 0.8006], ["O", 0.9596, 0.4804, 0.4887], ["O", 0.2679, 0.9863, 0.5767], ["O", 0.2264, 0.6707, 0.9779], ["O", 0.5279, 0.8973, 0.6953], ["O", 0.2472, 0.2616, 0.5905], ["Sr", 0.0063, 0.7498, 0.8156], ["O", 0.7921, 0.301, 0.7609], ["O", 0.6063, 0.1746, 0.6937], ["Sr", 0.5451, 0.3146, 0.8378], ["Sr", 0.456, 0.4629, 0.7451], ["Sr", 0.4276, 0.0957, 0.7175], ["O", 0.0936, 0.4932, 0.7287], ["O", 0.6812, 0.5909, 0.9566], ["Sr", 0.6424, 0.1228, 0.9151], ["O", 0.4782, 0.6532, 0.5923], ["O", 0.2984, 0.7008, 0.5184], ["O", 0.9833, 0.2878, 0.7537], ["O", 0.7763, 0.4268, 0.6062], ["Sr", 0.9606, 0.1218, 0.8957], ["O", 0.6132, 0.9172, 0.9044], ["O", 0.4189, 0.4259, 0.4776], ["O", 0.9804, 0.2689, 0.9445], ["O", 0.6473, 0.1892, 0.6272], ["O", 0.8283, 0.3845, 0.9608], ["B", 0.2645, 0.1387, 0.9494], ["Sr", 0.2757, 0.4966, 0.6315], ["O", 0.2965, 0.2209, 0.926], ["O", 0.455, 0.0356, 0.4977], ["O", 0.6244, 0.1031, 0.9816], ["B", 0.6249, 0.827, 0.9266], ["O", 0.1796, 0.8419, 0.7888], ["O", 0.213, 0.4833, 0.8994], ["O", 0.7139, 0.7571, 0.9209], ["O", 0.826, 0.0475, 0.9446], ["Sr", 0.2595, 0.0889, 0.6304], ["O", 0.3758, 0.2973, 0.7055], ["Sr", 0.9797, 0.4863, 0.6131], ["B", 0.3534, 0.2973, 0.5769], ["B", 0.7566, 0.2801, 0.5093], ["O", 0.8574, 0.3093, 0.898], ["O", 0.5427, 0.8012, 0.9515], ["O", 0.3349, 0.0518, 0.9542], ["O", 0.682, 0.2955, 0.5382], ["Sr", 0.2544, 0.4669, 0.8331], ["O", 0.411, 0.8366, 0.644], ["B", 0.639, 0.8656, 0.706], ["O", 0.4751, 0.8823, 0.541], ["O", 0.7271, 0.33, 0.4752], ["O", 0.0951, 0.55, 0.7926], ["Sr", 0.5747, 0.3659, 0.591], ["B", 0.9104, 0.0059, 0.8309], ["Sr", 0.695, 0.9061, 0.8378], ["O", 0.7871, 0.7313, 0.4847], ["O", 0.4835, 0.2569, 0.9441], ["O", 0.427, 0.2207, 0.5639], ["O", 0.2647, 0.6408, 0.684], ["O", 0.6153, 0.3696, 0.7659], ["B", 0.473, 0.0669, 0.7997], ["O", 0.6067, 0.5998, 0.458], ["Sr", 0.7525, 0.0479, 0.6652], ["O", 0.7026, 0.9267, 0.6101], ["Sr", 0.8455, 0.7861, 0.6162], ["O", 0.675, 0.7639, 0.6958], ["Sr", 0.2592, 0.0528, 0.5132], ["B", 0.5735, 0.6017, 0.5856], ["O", 0.1568, 0.8334, 0.528], ["O", 0.2221, 0.8465, 0.9497], ["Sr", 0.5474, 0.4552, 0.9258], ["B", 0.4087, 0.66, 0.8629], ["B", 0.7478, 0.9549, 0.5758], ["Sr", 0.1592, 0.5494, 0.5259], ["B", 0.7601, 0.3353, 0.877], ["B", 0.586, 0.6973, 0.8451], ["B", 0.7204, 0.3926, 0.7569], ["O", 0.3486, 0.8223, 0.9975], ["O", 0.2419, 0.0796, 0.7001], ["O", 0.6999, 0.6881, 0.8426], ["O", 0.8583, 0.1481, 0.7282], ["B", 0.2409, 0.7922, 0.5067], ["O", 0.7668, 0.3607, 0.8406], ["O", 0.1123, 0.176, 0.5513], ["B", 0.9779, 0.9962, 0.6456], ["B", 0.3221, 0.3638, 0.4798], ["O", 0.3533, 0.471, 0.9477], ["B", 0.2661, 0.7752, 0.9751], ["Sr", 0.3195, 0.7979, 0.5825], ["O", 0.442, 0.4574, 0.6741], ["Sr", 0.7596, 0.5292, 0.5029], ["O", 0.5565, 0.8799, 0.4799], ["O", 0.7668, 0.4901, 0.7476], ["O", 0.0451, 0.7961, 0.7417], ["Sr", 0.8119, 0.1976, 0.582], ["Sr", 0.5219, 0.2341, 0.4982], ["O", 0.2597, 0.2124, 0.7806], ["Sr", 0.035, 0.2906, 0.4988], ["O", 0.9988, 0.7368, 0.9417], ["Sr", 0.5173, 0.0374, 0.5858], ["Sr", 0.8271, 0.6282, 0.7055], ["Sr", 0.5023, 0.6735, 0.6657], ["O", 0.3816, 0.3581, 0.7967], ["Sr", 0.1551, 0.2625, 0.7233], ["B", 0.3157, 0.4542, 0.9104], ["O", 0.6618, 0.3186, 0.8949], ["B", 0.4934, 0.9319, 0.5074], ["O", 0.8747, 0.6067, 0.8396], ["O", 0.9492, 0.9467, 0.4807], ["O", 0.1106, 0.4284, 0.666], ["O", 0.336, 0.2508, 0.4727], ["Sr", 0.4039, 0.9014, 0.9145], ["B", 0.7835, 0.6242, 0.8589], ["B", 0.8785, 0.95, 0.9481], ["O", 0.2409, 0.6036, 0.7517], ["O", 0.1681, 0.6328, 0.5959], ["O", 0.3616, 0.7217, 0.8899], ["O", 0.1241, 0.133, 0.4588], ["O", 0.3572, 0.6281, 0.8308], ["B", 0.8865, 0.3262, 0.9361], ["O", 0.8641, 0.8931, 0.9812], ["O", 0.4954, 0.2825, 0.6515], ["B", 0.1804, 0.0123, 0.7217], ["O", 0.9213, 0.9204, 0.6685], ["B", 0.7204, 0.6446, 0.9254], ["B", 0.7426, 0.5242, 0.6203], ["O", 0.6996, 0.9434, 0.7242], ["O", 0.6417, 0.1125, 0.4556], ["Sr", 0.0621, 0.9706, 0.5715]]}, "structure_after_r2scan": {"lattice_angstrom": [[12.219, 0.0, 0.0], [0.0, 12.219, 0.0], [0.0, 0.0, 35.496]], "sites_fractional": [["In", 0.012, 0.0158, 0.4385], ["In", 0.231, 0.2219, 0.4271], ["In", 0.012, 0.5222, 0.436], ["In", 0.2239, 0.7404, 0.4291], ["In", 0.5147, 0.0041, 0.4363], ["In", 0.7231, 0.2309, 0.4272], ["In", 0.5006, 0.4953, 0.4319], ["In", 0.7122, 0.7195, 0.4342], ["As", 0.1211, 0.3773, 0.391], ["As", 0.374, 0.1065, 0.3887], ["As", 0.1106, 0.8794, 0.3885], ["As", 0.37, 0.6243, 0.3904], ["As", 0.6127, 0.3697, 0.3853], ["As", 0.877, 0.1241, 0.3908], ["As", 0.6237, 0.8704, 0.389], ["As", 0.8668, 0.6208, 0.3902], ["In", 0.9988, 0.2517, 0.3459], ["In", 0.2437, 0.9916, 0.3444], ["In", 0.9913, 0.746, 0.3458], ["In", 0.248, 0.4978, 0.3457], ["In", 0.4896, 0.2406, 0.3443], ["In", 0.7511, 0.9972, 0.3461], ["In", 0.4969, 0.7484, 0.3455], ["In", 0.7482, 0.4968, 0.3451], ["As", 0.125, 0.125, 0.3012], ["As", 0.375, 0.375, 0.3012], ["As", 0.125, 0.625, 0.3012], ["As", 0.375, 0.875, 0.3012], ["As", 0.625, 0.125, 0.3012], ["As", 0.875, 0.375, 0.3012], ["As", 0.625, 0.625, 0.3012], ["As", 0.875, 0.875, 0.3012], ["In", 0.0, 0.0, 0.2582], ["In", 0.25, 0.25, 0.2582], ["In", 0.0, 0.5, 0.2582], ["In", 0.25, 0.75, 0.2582], ["In", 0.5, 0.0, 0.2582], ["In", 0.75, 0.25, 0.2582], ["In", 0.5, 0.5, 0.2582], ["In", 0.75, 0.75, 0.2582], ["As", 0.125, 0.375, 0.2151], ["As", 0.375, 0.125, 0.2151], ["As", 0.125, 0.875, 0.2151], ["As", 0.375, 0.625, 0.2151], ["As", 0.625, 0.375, 0.2151], ["As", 0.875, 0.125, 0.2151], ["As", 0.625, 0.875, 0.2151], ["As", 0.875, 0.625, 0.2151], ["In", 0.0, 0.25, 0.1721], ["In", 0.25, 0.0, 0.1721], ["In", 0.0, 0.75, 0.1721], ["In", 0.25, 0.5, 0.1721], ["In", 0.5, 0.25, 0.1721], ["In", 0.75, 0.0, 0.1721], ["In", 0.5, 0.75, 0.1721], ["In", 0.75, 0.5, 0.1721], ["As", 0.125, 0.125, 0.1291], ["As", 0.375, 0.375, 0.1291], ["As", 0.125, 0.625, 0.1291], ["As", 0.375, 0.875, 0.1291], ["As", 0.625, 0.125, 0.1291], ["As", 0.875, 0.375, 0.1291], ["As", 0.625, 0.625, 0.1291], ["As", 0.875, 0.875, 0.1291], ["In", 0.0003, 0.0005, 0.0862], ["In", 0.2525, 0.2505, 0.0846], ["In", 0.0063, 0.4966, 0.0841], ["In", 0.2586, 0.7436, 0.0831], ["In", 0.5011, 0.9977, 0.0859], ["In", 0.754, 0.2511, 0.0846], ["In", 0.5132, 0.4858, 0.0873], ["In", 0.7514, 0.748, 0.0853], ["As", 0.1475, 0.39, 0.0371], ["As", 0.3702, 0.1163, 0.0424], ["As", 0.1199, 0.872, 0.0425], ["As", 0.4056, 0.6183, 0.0448], ["As", 0.6265, 0.3696, 0.0383], ["As", 0.8955, 0.139, 0.0425], ["As", 0.6356, 0.881, 0.0427], ["As", 0.8788, 0.623, 0.0396], ["In", 0.0355, 0.2496, 0.9972], ["In", 0.2616, 0.9726, 0.9987], ["In", 0.9816, 0.7693, 0.9977], ["In", 0.2854, 0.5181, 0.9951], ["In", 0.5134, 0.2163, 0.9997], ["In", 0.7513, 0.0276, 0.0039], ["In", 0.5146, 0.7568, 0.9987], ["In", 0.7491, 0.5065, 0.9968], ["O", 0.3855, 0.6976, 0.7291], ["O", 0.6658, 0.0717, 0.5519], ["O", 0.4111, 0.0482, 0.6518], ["O", 0.8359, 0.2399, 0.5166], ["O", 0.864, 0.9417, 0.8089], ["O", 0.3901, 0.4207, 0.8831], ["O", 0.0696, 0.3684, 0.5669], ["O", 0.4176, 0.1848, 0.7854], ["B", 0.561, 0.2507, 0.6603], ["O", 0.5282, 0.7821, 0.8177], ["O", 0.8061, 0.9381, 0.5632], ["O", 0.3446, 0.4238, 0.5791], ["O", 0.0589, 0.0701, 0.741], ["B", 0.9967, 0.8183, 0.9134], ["B", 0.1235, 0.5772, 0.7571], ["O", 0.9492, 0.921, 0.9214], ["Sr", 0.1492, 0.0536, 0.8025], ["O", 0.2701, 0.8419, 0.4737], ["O", 0.9901, 0.0643, 0.8403], ["O", 0.1075, 0.6496, 0.4578], ["O", 0.802, 0.0589, 0.8594], ["O", 0.5457, 0.065, 0.8103], ["O", 0.5989, 0.5989, 0.5536], ["B", 0.0961, 0.8564, 0.7484], ["Sr", 0.8808, 0.9802, 0.7389], ["O", 0.7393, 0.6062, 0.8994], ["O", 0.137, 0.153, 0.9621], ["O", 0.3536, 0.0058, 0.808], ["O", 0.1533, 0.9138, 0.7182], ["B", 0.4073, 0.2224, 0.9195], ["O", 0.0527, 0.9918, 0.6334], ["B", 0.1264, 0.272, 0.5695], ["Sr", 0.9763, 0.7549, 0.4979], ["O", 0.6138, 0.5776, 0.6201], ["Sr", 0.4794, 0.6919, 0.5086], ["B", 0.4115, 0.3823, 0.6823], ["Sr", 0.0759, 0.794, 0.6646], ["Sr", 0.3423, 0.7972, 0.79], ["B", 0.451, 0.9458, 0.6593], ["Sr", 0.6345, 0.1679, 0.7569], ["O", 0.8925, 0.1044, 0.6265], ["O", 0.0394, 0.8003, 0.8792], ["B", 0.8465, 0.2702, 0.7428], ["B", 0.058, 0.5224, 0.6907], ["O", 0.9924, 0.7892, 0.5989], ["O", 0.9957, 0.6361, 0.5565], ["O", 0.5108, 0.6372, 0.8623], ["B", 0.3214, 0.2549, 0.7838], ["O", 0.9908, 0.6058, 0.6805], ["B", 0.0441, 0.6989, 0.5843], ["O", 0.4399, 0.1668, 0.8887], ["O", 0.2154, 0.3981, 0.4863], ["Sr", 0.7483, 0.9615, 0.4967], ["Sr", 0.1778, 0.6817, 0.9082], ["B", 0.2819, 0.6744, 0.7171], ["O", 0.7962, 0.6181, 0.6372], ["Sr", 0.8915, 0.4639, 0.796], ["O", 0.947, 0.4802, 0.4864], ["O", 0.2753, 0.9938, 0.5755], ["O", 0.227, 0.6692, 0.9757], ["O", 0.5122, 0.9342, 0.6938], ["O", 0.2287, 0.2693, 0.5891], ["Sr", 0.9806, 0.7681, 0.8163], ["O", 0.7516, 0.3251, 0.7579], ["O", 0.5706, 0.2001, 0.6943], ["Sr", 0.4968, 0.3123, 0.8376], ["Sr", 0.4207, 0.5025, 0.7545], ["Sr", 0.3853, 0.1278, 0.7127], ["O", 0.0857, 0.5066, 0.7292], ["O", 0.6591, 0.6212, 0.9611], ["Sr", 0.6486, 0.1271, 0.9101], ["O", 0.4497, 0.6518, 0.5958], ["O", 0.281, 0.701, 0.521], ["O", 0.9438, 0.3178, 0.7477], ["O", 0.7615, 0.4517, 0.6034], ["Sr", 0.9558, 0.1293, 0.9027], ["O", 0.5899, 0.9305, 0.8981], ["O", 0.4111, 0.4425, 0.479], ["O", 0.9403, 0.2948, 0.9525], ["O", 0.6287, 0.232, 0.6302], ["O", 0.7698, 0.4025, 0.9518], ["B", 0.242, 0.151, 0.9474], ["Sr", 0.263, 0.5242, 0.6338], ["O", 0.2937, 0.2364, 0.9296], ["O", 0.4416, 0.0334, 0.4983], ["O", 0.6248, 0.1094, 0.9792], ["B", 0.5997, 0.845, 0.9221], ["O", 0.1421, 0.8596, 0.7833], ["O", 0.2156, 0.4901, 0.9021], ["O", 0.6946, 0.7814, 0.9226], ["O", 0.8222, 0.0431, 0.9472], ["Sr", 0.2201, 0.0963, 0.6259], ["O", 0.3461, 0.3242, 0.7059], ["Sr", 0.9633, 0.5031, 0.6136], ["B", 0.3315, 0.3141, 0.576], ["B", 0.7437, 0.2974, 0.5093], ["O", 0.8242, 0.2837, 0.902], ["O", 0.5114, 0.8172, 0.9442], ["O", 0.3021, 0.0556, 0.9501], ["O", 0.6704, 0.328, 0.5373], ["Sr", 0.2268, 0.4718, 0.8351], ["O", 0.4349, 0.8614, 0.6357], ["B", 0.6193, 0.8941, 0.7048], ["O", 0.4646, 0.8758, 0.5396], ["O", 0.7138, 0.3351, 0.4736], ["O", 0.0825, 0.5713, 0.7925], ["Sr", 0.5498, 0.3891, 0.5898], ["B", 0.8854, 0.0234, 0.8361], ["Sr", 0.6705, 0.9212, 0.8324], ["O", 0.7835, 0.7426, 0.4853], ["O", 0.4846, 0.2666, 0.9444], ["O", 0.4122, 0.2436, 0.5643], ["O", 0.2453, 0.6796, 0.6814], ["O", 0.5831, 0.4036, 0.772], ["B", 0.4375, 0.0757, 0.8033], ["O", 0.6061, 0.602, 0.4589], ["Sr", 0.7249, 0.0834, 0.6667], ["O", 0.6688, 0.9733, 0.6103], ["Sr", 0.793, 0.8178, 0.6192], ["O", 0.6576, 0.7957, 0.6914], ["Sr", 0.2429, 0.0452, 0.5129], ["B", 0.5515, 0.6158, 0.5878], ["O", 0.1494, 0.847, 0.5268], ["O", 0.2439, 0.8397, 0.9451], ["Sr", 0.5613, 0.4562, 0.9219], ["B", 0.3993, 0.66, 0.8508], ["B", 0.7134, 0.9951, 0.5754], ["Sr", 0.163, 0.5382, 0.5297], ["B", 0.7547, 0.3286, 0.872], ["B", 0.574, 0.7076, 0.8405], ["B", 0.6864, 0.4218, 0.7594], ["O", 0.3462, 0.8155, 0.0001], ["O", 0.1974, 0.0956, 0.695], ["O", 0.6881, 0.7073, 0.8435], ["O", 0.82, 0.1703, 0.7276], ["B", 0.2316, 0.7941, 0.5072], ["O", 0.7993, 0.3621, 0.8405], ["O", 0.0937, 0.1762, 0.5528], ["B", 0.9463, 0.0165, 0.6426], ["B", 0.3202, 0.372, 0.4785], ["O", 0.3676, 0.4839, 0.946], ["B", 0.274, 0.7709, 0.9734], ["Sr", 0.3089, 0.8039, 0.5834], ["O", 0.415, 0.4941, 0.6821], ["Sr", 0.751, 0.5368, 0.5078], ["O", 0.5458, 0.881, 0.4787], ["O", 0.7364, 0.5181, 0.7498], ["O", 0.9993, 0.8071, 0.74], ["Sr", 0.7883, 0.2277, 0.5841], ["Sr", 0.5188, 0.2258, 0.5024], ["O", 0.2267, 0.213, 0.7722], ["Sr", 0.02, 0.2928, 0.4992], ["O", 0.0043, 0.7399, 0.9413], ["Sr", 0.4766, 0.0394, 0.5846], ["Sr", 0.8057, 0.65, 0.7059], ["Sr", 0.4863, 0.6949, 0.6676], ["O", 0.3379, 0.3593, 0.7956], ["Sr", 0.1182, 0.2823, 0.719], ["B", 0.3209, 0.4614, 0.9105], ["O", 0.6457, 0.3214, 0.8809], ["B", 0.4821, 0.9295, 0.5069], ["O", 0.8591, 0.6207, 0.8441], ["O", 0.9464, 0.9535, 0.4862], ["O", 0.0945, 0.4444, 0.666], ["O", 0.3446, 0.2618, 0.4693], ["Sr", 0.3832, 0.9267, 0.9008], ["B", 0.7666, 0.6421, 0.8621], ["B", 0.8771, 0.9468, 0.9501], ["O", 0.2139, 0.6423, 0.7488], ["O", 0.1401, 0.6584, 0.6009], ["O", 0.3397, 0.7385, 0.8687], ["O", 0.1189, 0.1351, 0.4595], ["O", 0.36, 0.606, 0.8197], ["B", 0.8446, 0.3315, 0.9374], ["O", 0.864, 0.8887, 0.9828], ["O", 0.4776, 0.3292, 0.6545], ["B", 0.1351, 0.0299, 0.717], ["O", 0.8884, 0.9437, 0.6663], ["B", 0.6988, 0.6698, 0.9285], ["B", 0.7277, 0.5464, 0.6195], ["O", 0.6779, 0.9659, 0.7263], ["O", 0.6348, 0.1113, 0.4556], ["Sr", 0.0159, 0.9733, 0.5644]]}, "definitions": "The barrier for holes is the channel's valence edge less the insulator's, and that for electrons is the insulator's conduction edge less the channel's. By our own rule, the glass's valence edge passes over one filled level for every 20 anions, which in oxides usually puts it 0.2 to 0.7 eV under the highest, and with nitrogen can put it further. Its conduction edge passes over up to as many empty levels that are spread over fewer than ten atoms.", "run_times": ["r²SCAN and HSE06 on the channel's crystal in our DFT code (8 atoms): 52 s on 16 vCPUs (AMD EPYC).", "melt, quench and vibrations of the glass with PET-MAD, 6 runs (117 atoms): 2,378 to 2,568 s each on 4 vCPUs (AMD EPYC).", "r²SCAN relaxation of the glass in our DFT code, 6 runs (117 atoms): 240 to 799 s each on 16 vCPUs (AMD EPYC, Intel Xeon).", "levels of the glass in our DFT code, once with HSE06 and twice with dielectric-dependent PBE0, 6 runs (117 atoms): 255 to 711 s each on 16 vCPUs (AMD EPYC, Intel Xeon).", "melt and quench of the insulator on the channel with PET-MAD, 10 runs (271 atoms): 729 to 1,954 s each on 16 vCPUs (AMD EPYC, Intel Xeon).", "r²SCAN relaxation of the stack in our DFT code, 10 runs (271 atoms): 313 to 844 s each on 16 vCPUs (AMD EPYC, Intel Xeon)."]}